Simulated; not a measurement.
{"material": "amorphous Ge₅₀As₁₇Se₃₃", "family": "selector and phase-change alloys", "design": {"base": "Ge", "second": "Se", "second_percent": 33, "third": "As", "third_percent": 17, "fourth": null, "fourth_percent": 0}, "nominal_atomic_percent": {"As": 17.0, "Ge": 50.0, "Se": 33.0}, "method": "One cell of this glass, which learned potentials quenched from the melt and DFT then relaxed. One cell's values scatter about the glass's. The melts were cooled under a load, which was chosen to bring six trial glasses near their measured densities. So fast a quench leaves more disorder than a real glass has, and the composition may really crystallise or unmix. The cells were relaxed in r²SCAN+rVV10 at one k-point, without spin, first by VASP and then more tightly by our DFT code, which moved this cell's atoms by up to 0.79 Å. The density, the neighbours, the spectrum and HSE06's levels are our DFT code's, of the cells as it left them. The moduli, the formation energy and any dielectric constant are VASP's, of the cells as VASP had left them. A cell counts as relaxed if no force is over 0.15 eV/Å. A learned potential proposes how the ions follow a strain or a field, and directions in which it slides are pinned. That can leave one cell's modulus a fifth too high. The moduli are Voigt's averages, an upper bound. Neighbours are counted within 0.4 Å of the sum of their covalent radii but not across four-membered rings, and their means are over the atoms. The mean bond length averages each kind of bond's median. The formation energy is from the elements' crystals and molecules, whose runs had their own cutoff and k-meshes, with no correction. The electrons' responses are plain r²SCAN's. The spectrum is our DFT code's, of independent electrons on a 2×2×2 mesh, with the empty bands raised by HSE06's shift. Tauc's line is fitted where α is 100,000 to 400,000 per cm. The index is at 1550 nm, from that spectrum alone. The index leaves out the defects' absorption, below the Tauc gap or under 0.25 eV in r²SCAN. A nearly gapless cell's index can be a fifth from the others'. In plain r²SCAN this cell's gap is 0.58 eV at Γ, but 0.11 eV on the spectrum's mesh, so a gap at Γ overstates its band gap.", "check_against_measurements": {"summary": "Against measurements on chalcogenide films and glasses, this method's mean error, and its root-mean-square error in a change, were: density 3% low and 4% (32 cases, and 1 with no value); Young's modulus 14% low and 20% (32 cases); index 7% high and 11% (18 cases); dielectric constant κ 4% high and 24% (8 cases, and 2 with no value); Tauc gap 22% low and 29% (27 cases). Over amorphous materials of all sorts, they were 1% high and 2% for 50 bond lengths, and 1% high and 13% for 53 coordination numbers. Between like materials the Tauc gap did no better than predicting no change. There were too few cases to judge dielectric constant κ. No formation energy or thermal conductivity was compared. The check didn't have our DFT code's relaxation, spectra and levels, so the errors with those are untested.", "properties": {"density": {"bar": "met", "least_change_taken_as_resolved": "10%"}, "Young's modulus": {"bar": "missed, with an error in a change of 20%, against a bar of 13% and 44% for predicting no change", "least_change_taken_as_resolved": "22%"}, "refractive index": {"bar": "missed, with an error in a change of 11%, against a bar of 3.5% and 22% for predicting no change", "least_change_taken_as_resolved": "13%"}, "mean bond length": {"bar": "missed, with an error in a change of 2.7% among films, against a bar of 2% and 22% for predicting no change", "least_change_taken_as_resolved": "4%"}, "mean coordination number": {"bar": "missed, with an error in a change of 13% (15% among films), against a bar of 10% and 69% for predicting no change", "least_change_taken_as_resolved": "17%"}}, "failed": {"Tauc gap, between like materials": "an error in a change of 29%, against a bar of 9% and 24% for predicting no change"}}, "atoms_in_the_cell": {"As": 18, "Ge": 52, "Se": 34}, "density_g_per_cm3": 4.948, "youngs_modulus_gpa": null, "mean_coordination": 3.231, "mean_bond_length_angstrom": 2.496, "formation_energy_ev_per_atom": -0.017, "refractive_index": 4.069, "tauc_gap_ev": 0.513, "bulk_modulus_gpa": null, "shear_modulus_gpa": null, "hse06_gap_between_levels_at_gamma_ev": 0.724, "failures": ["It gave no response to a field. As VASP had left it, its ε∞ was very uneven or far too large, as a level in the gap can make it, and is left out."], "structure_from_the_learned_potential": {"cubic_cell_side_angstrom": 13.827, "positions_angstrom": {"As": [[4.357, 13.644, 6.1], [6.304, 6.524, 6.798], [8.82, 7.159, 4.106], [12.509, 4.32, 0.734], [11.514, 5.467, 12.613], [9.393, 9.427, 6.413], [13.387, 7.146, 12.809], [10.806, 1.363, 3.195], [8.719, 1.718, 4.381], [7.757, 5.276, 5.294], [12.261, 8.355, 0.828], [10.332, 6.813, 0.498], [13.756, 6.976, 3.562], [5.473, 11.336, 2.633], [10.784, 7.951, 7.793], [7.926, 12.899, 7.326], [0.829, 5.243, 13.818], [7.257, 7.785, 11.664]], "Ge": [[5.57, 12.047, 7.597], [9.808, 12.759, 11.378], [3.442, 9.129, 6.369], [3.161, 7.979, 1.474], [3.067, 11.422, 3.114], [4.581, 1.019, 10.314], [9.843, 5.421, 2.644], [8.06, 5.236, 12.991], [9.05, 8.704, 13.239], [5.546, 8.387, 13.537], [5.333, 0.962, 12.739], [11.966, 5.362, 4.012], [9.222, 10.553, 10.383], [5.629, 6.022, 10.691], [2.645, 3.928, 3.305], [4.037, 6.525, 5.335], [1.87, 11.638, 8.949], [4.985, 11.263, 10.098], [11.077, 0.351, 0.855], [12.771, 12.243, 5.628], [11.125, 10.171, 13.225], [2.371, 0.026, 11.261], [0.588, 6.896, 7.583], [1.217, 1.777, 12.624], [2.565, 10.394, 13.491], [9.874, 2.293, 6.475], [6.936, 7.301, 2.599], [11.432, 5.982, 6.431], [2.784, 1.592, 2.396], [7.865, 1.504, 12.682], [12.504, 0.156, 9.706], [1.696, 5.981, 2.142], [2.583, 6.599, 9.007], [12.978, 1.97, 0.236], [7.321, 8.691, 7.612], [9.218, 1.207, 10.508], [11.321, 12.862, 3.732], [5.71, 13.265, 4.115], [2.731, 11.846, 5.565], [8.014, 13.276, 4.892], [11.857, 12.345, 7.904], [9.662, 11.261, 8.06], [7.75, 3.699, 2.416], [4.965, 13.034, 0.826], [8.343, 1.361, 8.196], [12.965, 8.912, 7.284], [1.434, 6.152, 5.355], [3.14, 3.621, 10.519], [6.976, 9.591, 10.005], [6.458, 4.801, 8.619], [9.501, 4.655, 6.899], [12.876, 3.016, 4.29]], "Se": [[3.872, 8.585, 8.772], [8.948, 13.211, 13.64], [1.088, 0.295, 9.153], [0.719, 3.356, 10.885], [13.268, 10.633, 8.96], [0.942, 13.474, 5.637], [10.926, 8.976, 10.977], [6.344, 5.536, 1.101], [4.708, 4.377, 4.398], [12.189, 12.698, 11.709], [6.3, 2.494, 7.667], [7.43, 9.229, 1.278], [1.272, 3.683, 5.349], [12.89, 5.221, 8.195], [3.131, 2.564, 0.092], [6.472, 13.165, 10.765], [5.581, 1.178, 2.439], [13.111, 9.935, 5.132], [4.918, 10.677, 12.864], [8.858, 4.937, 9.159], [2.45, 12.645, 1.014], [3.314, 4.511, 8.128], [3.144, 6.123, 11.341], [1.767, 9.454, 2.857], [9.071, 3.056, 0.294], [1.49, 11.607, 11.506], [9.254, 11.673, 3.715], [5.855, 10.057, 6.103], [12.248, 12.184, 1.65], [12.221, 1.819, 6.357], [11.381, 2.228, 10.104], [4.803, 8.03, 3.444], [6.177, 4.032, 11.979], [0.093, 1.562, 2.46]]}}, "structure_relaxed_by_dft": {"cubic_cell_side_angstrom": 13.788, "positions_angstrom": {"As": [[4.284, 0.039, 6.173], [6.288, 6.52, 6.805], [8.849, 7.181, 4.081], [12.303, 4.279, 0.547], [11.313, 5.632, 12.496], [9.351, 9.448, 6.276], [13.472, 6.997, 12.517], [10.819, 1.401, 3.174], [8.796, 1.821, 4.428], [7.751, 5.334, 5.277], [12.63, 8.427, 0.548], [10.504, 7.05, 0.565], [13.698, 6.926, 3.48], [5.356, 11.489, 2.839], [10.799, 8.017, 7.669], [7.884, 12.919, 7.337], [0.763, 5.055, 13.671], [7.491, 7.739, 11.671]], "Ge": [[5.482, 12.114, 7.645], [9.925, 12.885, 11.291], [3.428, 8.947, 6.761], [3.204, 8.015, 1.598], [2.962, 11.333, 3.371], [4.674, 0.646, 10.747], [9.843, 5.441, 2.525], [8.111, 5.079, 13.197], [9.133, 8.846, 13.243], [5.625, 8.2, 13.425], [5.091, 0.911, 13.231], [11.914, 5.362, 3.944], [9.296, 10.694, 10.228], [5.587, 5.954, 10.854], [2.637, 3.971, 3.227], [4.03, 6.666, 5.362], [2.102, 11.364, 8.028], [5.044, 11.187, 10.105], [11.058, 0.36, 0.816], [12.634, 12.365, 5.598], [11.364, 10.198, 12.951], [2.463, 13.11, 11.139], [0.626, 6.948, 7.514], [1.175, 1.249, 12.444], [2.195, 10.041, 13.57], [9.837, 2.387, 6.619], [6.969, 7.31, 2.595], [11.408, 6.016, 6.351], [2.695, 1.578, 2.399], [7.694, 1.422, 12.859], [12.787, 0.706, 9.627], [1.641, 5.966, 1.992], [2.562, 6.355, 8.997], [12.852, 1.946, 13.747], [7.357, 8.664, 7.613], [9.124, 1.367, 10.622], [11.191, 12.845, 3.706], [5.616, 13.563, 4.11], [2.41, 12.301, 5.635], [7.916, 13.389, 4.907], [11.896, 12.627, 7.927], [9.748, 11.324, 7.891], [7.471, 3.51, 2.684], [4.589, 12.49, 0.684], [8.281, 1.389, 8.297], [12.967, 9.006, 7.123], [1.442, 6.158, 5.288], [3.161, 3.305, 10.356], [7.091, 9.55, 10.042], [6.453, 4.881, 8.706], [9.462, 4.75, 6.922], [12.783, 3.026, 4.246]], "Se": [[4.146, 8.116, 8.956], [9.041, 13.103, 13.64], [1.655, 13.687, 8.905], [0.711, 2.887, 10.715], [13.443, 10.781, 8.66], [0.675, 0.008, 5.033], [10.986, 9.056, 10.761], [6.269, 5.553, 1.145], [4.648, 4.462, 4.43], [12.301, 12.871, 11.514], [6.27, 2.597, 7.757], [7.35, 9.26, 1.216], [1.24, 3.688, 5.257], [12.823, 5.32, 8.174], [3.063, 2.309, 0.006], [6.602, 12.895, 10.983], [5.696, 1.551, 2.461], [12.935, 10.065, 4.987], [4.64, 10.549, 12.939], [8.807, 5.313, 9.122], [2.139, 12.273, 1.182], [3.209, 4.273, 8.036], [2.965, 5.72, 11.29], [1.894, 9.236, 3.305], [8.922, 2.925, 0.58], [1.375, 10.989, 11.513], [9.057, 11.789, 3.602], [5.712, 10.034, 6.258], [12.232, 12.201, 1.656], [12.161, 1.945, 6.443], [11.121, 2.516, 10.181], [4.933, 8.1, 3.54], [6.3, 3.887, 12.001], [0.117, 1.814, 2.215]]}}, "structure_as_vasp_had_left_it": {"cubic_cell_side_angstrom": 13.86, "positions_angstrom": {"As": [[4.37, 13.748, 6.161], [6.401, 6.513, 6.91], [8.856, 7.217, 4.088], [12.429, 4.305, 0.676], [11.434, 5.505, 12.612], [9.476, 9.452, 6.355], [13.465, 7.056, 12.724], [10.882, 1.353, 3.177], [8.817, 1.729, 4.36], [7.812, 5.355, 5.326], [12.437, 8.403, 0.682], [10.422, 6.91, 0.526], [13.806, 6.967, 3.525], [5.334, 11.512, 2.692], [10.895, 7.987, 7.74], [7.982, 12.964, 7.263], [0.788, 5.128, 13.806], [7.403, 7.844, 11.671]], "Ge": [[5.651, 12.082, 7.526], [9.896, 12.989, 11.312], [3.539, 9.006, 6.532], [3.194, 8.02, 1.558], [2.921, 11.451, 3.258], [4.634, 0.995, 10.764], [9.838, 5.394, 2.603], [8.073, 5.122, 13.317], [9.163, 8.783, 13.268], [5.571, 8.272, 13.479], [5.096, 1.048, 13.283], [11.993, 5.401, 3.942], [9.261, 10.755, 10.328], [5.685, 6.033, 10.811], [2.675, 3.972, 3.322], [4.06, 6.631, 5.416], [1.993, 11.483, 8.858], [5.073, 11.352, 9.942], [11.094, 0.339, 0.849], [12.803, 12.371, 5.61], [11.334, 10.21, 13.112], [2.437, 13.642, 11.31], [0.642, 6.953, 7.578], [1.138, 1.549, 12.591], [2.324, 10.104, 13.502], [9.892, 2.332, 6.516], [6.946, 7.325, 2.609], [11.524, 6.02, 6.362], [2.787, 1.584, 2.476], [7.716, 1.491, 12.831], [12.717, 0.277, 9.608], [1.686, 5.979, 2.064], [2.569, 6.573, 9.094], [12.948, 1.954, 0.182], [7.441, 8.681, 7.639], [9.292, 1.482, 10.577], [11.331, 12.872, 3.708], [5.661, 13.511, 4.058], [2.559, 12.041, 5.734], [7.988, 13.338, 4.813], [11.926, 12.466, 7.895], [9.742, 11.323, 7.975], [7.479, 3.472, 2.687], [4.58, 12.62, 0.582], [8.38, 1.353, 8.269], [13.067, 8.991, 7.225], [1.472, 6.243, 5.34], [3.12, 3.691, 10.689], [7.051, 9.656, 10.009], [6.688, 4.851, 8.778], [9.597, 4.703, 6.875], [12.95, 3.092, 4.285]], "Se": [[4.062, 8.413, 8.872], [9.081, 13.227, 13.673], [1.383, 0.127, 9.094], [0.7, 3.162, 10.88], [13.313, 10.693, 8.903], [0.847, 13.739, 5.372], [10.871, 9.027, 10.9], [6.236, 5.551, 1.184], [4.695, 4.429, 4.53], [12.278, 12.809, 11.608], [6.355, 2.589, 7.81], [7.334, 9.229, 1.195], [1.277, 3.75, 5.363], [12.933, 5.27, 8.172], [3.052, 2.452, 0.106], [6.49, 13.205, 10.792], [5.702, 1.488, 2.456], [13.149, 10.061, 5.096], [4.73, 10.65, 12.908], [9.068, 5.115, 9.148], [2.104, 12.336, 0.998], [3.301, 4.464, 8.279], [2.823, 6.181, 11.43], [1.832, 9.338, 3.122], [8.931, 2.951, 0.558], [1.475, 11.428, 11.514], [9.225, 11.751, 3.577], [5.906, 10.009, 6.138], [12.331, 12.253, 1.617], [12.242, 1.865, 6.316], [11.457, 2.307, 9.887], [4.865, 8.095, 3.513], [6.258, 3.986, 12.082], [0.136, 1.665, 2.421]]}}, "notes_on_the_results": {"why_null": "Values of youngs_modulus_gpa, bulk_modulus_gpa and shear_modulus_gpa that aren't known to be sound are left out."}, "run_times": ["melt and quench on a learned NEP in LAMMPS, and an anneal on PET-MAD-S 1.6, 6 runs (96 to 104 atoms): 874 to 980 s each on 4 vCPUs (Intel Xeon).", "r²SCAN+rVV10 relaxation in our DFT code, 6 runs (96 to 104 atoms): 45 to 228 s each on 8 vCPUs (AMD EPYC, Intel Xeon).", "r²SCAN optical spectrum and HSE06 levels in our DFT code, 6 runs (96 to 104 atoms): 96 to 268 s each on 16 vCPUs (AMD EPYC, Intel Xeon)."]}